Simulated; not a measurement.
{"formula": "NaIn2NpCl6", "space_group": "C2/m", "property": "magnetic ground state among collinear orders", "method": {"name": "r²SCAN+rVV10", "program": "dft", "known_error": "On compounds of Ce, Yb and the actinides in our tests, it told rightly whether a magnet has a net moment or is an antiferromagnet in 29 of 41, and gave moments to 30 of 43 that have no magnetic order."}, "notes": ["The moments are spins alone, and a site's is that within a sphere whose radius is about 0.4 of its atom's shortest bond.", "The values with spin–orbit coupling rest on a further run, with no atom moved and the spins started along c. All the others leave it out. A small change in an actinide's spin doesn't show that the coupling matters little.", "A partly filled 5f shell has several states in r²SCAN, and a calculation can end in one that is up to 0.1 eV per atom above the lowest, with another gap and another ranking of the magnetic orders.", "The moments on neptunium are the spins alone, without the orbital moment, which opposes the spin and is usually as large or larger. The real moments on neptunium, and their order, may be quite different, or they may vanish.", "r²SCAN puts the filled 5f levels of neptunium too high and the empty ones too low, so the real gap may be much wider than r²SCAN's, as it was by 1.5 to 2 eV in our tests of three dioxides.", "With spin–orbit coupling a gap in r²SCAN+rVV10 is usually too narrow, so it needn't be nearer the real one than the gap without."], "caution": "Some of these results are doubtful; see the notes after them.", "structure": {"cell": {"a": 12.882, "b": 7.393, "c": 7.662, "beta": 126.4}, "sites": [["Na", "2a", 0, 0, 0], ["In", "4i", 0.2532, 0, 0.7806], ["Np", "2d", 0, 0.5, 0.5], ["Cl", "4i", 0.2496, 0, 0.3545], ["Cl", "8j", 0.063, 0.245, 0.8073]], "relaxed_in": "r²SCAN+rVV10", "starting_structure": "a calculated one from the Alexandria database"}, "values": {"magnetic_order": "ferromagnetic", "kind_of_order_is_decided_in_this_method": false, "net_moment_μB_per_formula_unit": 4.0, "magnetisation_T": 0.16, "site_moments_μB": {"Np": 3.66}, "with_spin_orbit": {"sizes_of_spin_moments_μB": {"Np": 3.54}, "net_spin_moment_μB_per_formula_unit": 3.88}, "without_it_on_the_same_k_points": {"sizes_of_spin_moments_μB": {"Np": 3.66}, "net_spin_moment_μB_per_formula_unit": 4.0}, "list_of_orders": [{"order": "spins opposed in none of the Np–Np pairs at 7.39 Å and all at 7.43 Å", "energy_meV_per_magnetic_atom": -25}, {"order": "spins opposed in none of the Np–Np pairs at 7.39 Å and half at 7.43 Å", "energy_meV_per_magnetic_atom": -25}, {"order": "spins opposed in none of the Np–Np pairs at 7.39 Å and 3/4 at 7.43 Å", "energy_meV_per_magnetic_atom": -24}, {"order": "spins opposed in all of the Np–Np pairs at 7.39 Å and half at 7.43 Å", "energy_meV_per_magnetic_atom": -1.1}, {"order": "parallel spins", "energy_meV_per_magnetic_atom": 0}]}, "ground_state": {"method": "r²SCAN+rVV10", "program": "dft", "energy_above_hull_meV_per_atom": 66}, "notes_on_the_results": {"notes": ["By their coarse meshes of k-points, the list's energies can be several meV off.", "The magnetic order is undecided, since the lowest states are too close to rank with confidence. One of them has opposed spins and no net moment, and the values are for another.", "This is the lowest state found from seven collinear starts. The list's distances and energies, per Np, are from rougher runs with fewer k-points, on the structure relaxed from parallel spins. With the full k-points, and relaxed only where that promised a gain, the best other state lies within 0.1 meV per Np of it.", "The rougher runs and the final ones disagree by far more than their k-points explain, so they probably reached different fillings of the orbitals. So the differences from parallel spins in the list aren't couplings of the spins, and the order is in doubt."]}}